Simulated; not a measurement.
{"formula": "La2Ni4SbP3", "space_group": "P-4m2", "property": "band gap", "method": {"name": "HSE06, without phonons or spin–orbit coupling, but for the values that name the coupling", "program": "dft", "known_error": "In our tests HSE06 closed several narrow gaps, of up to 0.3 eV, and an optical one of 0.75 eV. A zero can also be false where the real crystal has a lower symmetry."}, "structure": {"cell": {"a": 4.169, "c": 9.539}, "sites": [["La", "2g", 0, 0.5, 0.233], ["Ni", "1a", 0, 0, 0], ["Ni", "1b", 0.5, 0.5, 0], ["Ni", "2g", 0, 0.5, 0.6351], ["Sb", "1c", 0.5, 0.5, 0.5], ["P", "1d", 0, 0, 0.5], ["P", "2g", 0, 0.5, 0.8782]], "relaxed_in": "r²SCAN", "starting_structure": "a calculated one from the Alexandria database"}, "values": {"band_gap_eV": 0.0, "band_gap_with_spin_orbit_eV": 0.0}, "ground_state": {"method": "r²SCAN", "program": "dft", "energy_above_hull_meV_per_atom": 125, "band_gap_eV": 0.0, "band_gap_with_spin_orbit_eV": 0.0, "magnetic_order": "none"}, "notes_on_the_results": {"notes": ["When HSE06 is made self-consistent with spin–orbit coupling, there is still no gap."]}, "run_times": {"this_property": ["HSE06 single point with band energies (10 atoms, 147 k-points, bands at 10 k-points): 59 s on 16 vCPUs (Intel Xeon).", "r²SCAN+SOC single point with band energies (10 atoms, 192 k-points, with a search for the band edges over many further k-points): 62 s on 16 vCPUs (Intel Xeon).", "HSE06+SOC single point with band energies (10 atoms, 147 k-points, bands at 4 k-points): 5.8 min on 32 vCPUs (Intel Xeon).", "Together these used 3.6 vCPU-hours."]}}